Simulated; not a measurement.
{"formula": "CaAg4Si2", "space_group": "Cmmm", "property": "plasma frequency and Fermi velocity", "method": {"name": "r²SCAN", "program": "The DFT code and BoltzTraP2 26.3.1", "known_error": "In our tests on 28 metals, its plasma frequencies missed the measured ones by 13% in the median and were mostly too high, most of all in the magnets Fe and FeSn, at 1.7 and 2.6 times the measured."}, "notes": ["BoltzTraP2 interpolated the bands from 688 irreducible k-points. The sums over the Fermi surface are at 300 K, without spin–orbit coupling. The plasma frequency is Drude's, unscreened. All electrons are taken to have one mean free path λ, which isn't calculated. Correlations that make electrons heavier are left out."], "structure": {"cell": {"a": 4.275, "b": 14.21, "c": 4.277}, "sites": [["Ca", "2a", 0, 0, 0], ["Ag", "4i", 0, 0.3212, 0], ["Ag", "4j", 0, 0.1793, 0.5], ["Si", "4j", 0, 0.419, 0.5]], "relaxed_in": "r²SCAN", "starting_structure": "a calculated one from the Alexandria database"}, "values": {"plasma_frequency_eV": 5.9, "rms_fermi_velocity_1e5_m_per_s": 8.98, "resistivity_times_mean_free_path_1e-16_ohm_m2": 13.1, "lowest_plasma_frequency_eV": 5.46, "highest_plasma_frequency_eV": 6.66, "resistivity_times_mean_free_path_along_best_axis_1e-16_ohm_m2": 10.8, "resistivity_times_mean_free_path_along_worst_axis_1e-16_ohm_m2": 14.9}, "ground_state": {"method": "r²SCAN", "program": "dft", "energy_above_hull_meV_per_atom": 31, "magnetic_order": "none"}, "notes_on_the_results": {"notes": ["The plasma frequency is 6.66 eV along b, 5.52 along a and 5.46 along c, with a root mean square of 5.90. On their own k-mesh, these sums have 0.31 states per eV and atom at the Fermi level.", "The resistivity times λ is 10.8 × 10⁻¹⁶ Ω m² along b, 14.3 along a and 14.9 along c, with a harmonic mean of 13.1."]}, "run_times": {"this_property": ["r²SCAN single point with band energies (7 atoms, 336 k-points, bands at 116 k-points): 21 s on 4 vCPUs (Intel Xeon).", "r²SCAN single point with band energies, 4 runs (7 atoms, 336 k-points): from 7 s (bands at 264 k-points) to 11 s (bands at 688 k-points) on 16 vCPUs (AMD EPYC), summing to 36 s.", "BoltzTraP2, band interpolation and Boltzmann transport, 3 runs (7 atoms, 5 bands): from 11 s (264 irreducible k-points) to 14 s (688 irreducible k-points) on 4 vCPUs, summing to 37 s.", "Together these used 13 vCPU-minutes."]}}